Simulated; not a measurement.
{"formula": "Ba3ZnNb2O9", "space_group": "P-3m1", "property": "pair of antisites", "of": {"defect": "Nb and Zn on each other's sites", "charge": 0}, "method": {"name": "r²SCAN supercell, relaxed in a fixed cell", "program": "dft", "known_error": "It wasn't checked against measurement; in our tests larger cells changed it by up to 0.52 eV, and may change it by more where the two atoms aren't neighbours or leave their sites."}, "notes": ["Two nearby atoms of unlike elements, from among Ba, Nb and Zn, were exchanged in a supercell of 90 atoms that repeats every 10.0 Å, and all atoms were relaxed in the fixed cell.", "Only the neutral defect was calculated, though in a crystal with a gap a charged one may cost less.", "An element's sites are numbered in the order in which the structure lists them.", "The remaining notes are on the crystal's structure and ground state.", "In a wide-gap oxide of Ti, V, Nb, Ta, Mo or W, the gap in r²SCAN is typically 0 to 15% below the measured edge of absorption, by our tests."], "values": {"energy_to_exchange_two_nearby_atoms_eV": 1.2}, "structure": {"cell": {"a": 5.789, "c": 7.11}, "sites": [["Ba", "1a", 0, 0, 0], ["Ba", "2d", "1/3", "2/3", 0.3352], ["Zn", "1b", 0, 0, 0.5], ["Nb", "2d", "1/3", "2/3", 0.8227], ["O", "3e", 0.5, 0, 0], ["O", "6i", 0.1722, 0.8278, 0.6757]], "relaxed_in": "r²SCAN", "starting_structure": "a calculated one from the Materials Project"}, "ground_state": {"method": "r²SCAN", "program": "dft", "energy_above_hull_meV_per_atom": 0, "magnetic_order": "none"}, "notes_on_the_results": {"notes": ["The cheapest pair is Nb–Zn (4.05 Å), whose exchange takes 1.20 eV.", "The mean distance to the atoms that were nearest to each site goes from 2.01 to 2.15 Å with Zn on Nb's site (6 O, which end at 2.04 to 2.24 Å) and from 2.13 to 2.00 Å with Nb on Zn's site (6 O, which end at 1.88 to 2.08 Å).", "The crystal's gap in r²SCAN is 3.36 eV, and the swap leaves 6.0 electrons in it, about 0.4 eV above the valence band, and 2.0 electrons in it, about 0.8 eV above the valence band. Further filled levels lie up to about 0.3 eV above the valence band.", "A learned potential (PET-OMat) gave DFT its first guess, and found no other low minimum by pushing the atoms around this pair, leaving aside any in which it goes back. Further pairs were relaxed only with that potential, which puts Ba2–Zn (3.54 Å), Ba1–Zn (3.56 Å), Ba1–Nb (3.57 Å) and 3 more higher, though it can misrank them."]}, "run_times": {"this_property": ["The learned potential PET-OMat, relaxations of a supercell with an antisite pair (90 atoms, 7 defect positions): 84 s on 16 vCPUs (AMD EPYC).", "r²SCAN relaxation in a fixed cell, 2 runs (90 atoms, 2×2×2 k-mesh): 33 s (6 steps) and 37 s (7 steps) on 16 vCPUs (AMD EPYC).", "r²SCAN single point, 3 runs (90 atoms): from 35 s (2×2×2 k-mesh, spin-polarised) to 47 s (18 k-points) on 16 vCPUs (AMD EPYC), summing to 2.0 min.", "r²SCAN single point, 2 runs (15 atoms): 9 s (48 k-points) and 12 s (108 k-points) on 4 vCPUs (AMD EPYC).", "Together these used 75 vCPU-minutes.", "Its runs, timed or not, include those on the perfect crystal."]}}